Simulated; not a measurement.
{"formula": "CrRh5Zn2", "space_group": "I4/mmm", "property": "Bader charges", "method": {"name": "r²SCAN, with Bader's analysis of the density", "program": "our DFT code", "known_error": "In our tests on over 100 crystals, our DFT code's and VASP's mean charges of an element differed by 0.01 e in the median, and by about 0.3 e at most, in perchlorates, where our DFT code's match a calculation with all the electrons."}, "notes": ["Sites are numbered by element in the order of the structure's list, and are given only where an element's atoms differ by 0.05 e or more.", "A Bader charge is not an oxidation state: in a salt it's usually smaller, and in an alloy it also counts how the atoms share the space.", "Our own script averages the atoms' charges, and gives any maximum of the density on a bond between two like atoms of a non-metal or metalloid to those atoms.", "Electrons between the atoms, as in an electride, count as an atom's unless the density has a maximum there.", "The remaining notes are on the crystal's structure and ground state.", "r²SCAN puts the magnetic metals Cr, Fe and Co too low in energy beside many of their compounds, so one that has been made can seem unstable, most of all where that element is among its competing phases.", "r²SCAN can give a metal moments that are too large, or that the real one lacks, and can choose the wrong order."], "values": {"mean_charges_e": {"Cr": 1.05, "Rh": -0.36, "Zn": 0.39}, "charges_of_unlike_sites_e": {"Rh1": -0.21, "Rh2": -0.4}, "mean_basin_volumes_Å3": {"Cr": 9.6, "Rh": 15.3, "Zn": 10.8}}, "structure": {"cell": {"a": 3.891, "c": 14.235}, "sites": [["Cr", "2a", 0, 0, 0], ["Rh", "2b", 0, 0, 0.5], ["Rh", "8g", 0, 0.5, 0.1257], ["Zn", "4e", 0, 0, 0.2495]], "relaxed_in": "r²SCAN", "starting_structure": "a calculated one from the Alexandria database"}, "ground_state": {"method": "r²SCAN", "program": "our DFT code", "energy_above_hull_meV_per_atom": 46, "magnetic_order": "ferromagnetic"}, "run_times": {"this_property": ["Our DFT code, r²SCAN single point with Bader charges (8 atoms, 800 k-points, spin-polarised): 66 s on 4 vCPUs (AMD EPYC)."]}}